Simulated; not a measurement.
{"step": "Al(CH3CH(CH2)CH3)(iPr-amd)* → Al(CH3CH(CH2)CH3)* + iPr-amd*", "abbreviations": {"CH3CH(CH2)CH3": "isobutyl, C4H9", "iPr-amd": "N,N'-diisopropylacetamidinate, C8H17N2"}, "face": "NiAl(110)", "about": "Part of a network of reactions for the thermal atomic layer deposition of NiAl on itself. The slab was cut from the crystal at rev-vdW-DF2's lattice (a = 2.881 Å), and is 6.2 Å thick, with its lowest 50% of atoms held and Al and Ni outermost. In rev-vdW-DF2 it had the lowest surface energy of 8 endings of 5 low-index faces that aren't polar, each in its smallest cell, at chemical potentials midway between those of the film's equilibria with its two neighbouring solids. In rev-vdW-DF2's tests of this slab with Cl, CO and an adatom, a finer k-mesh than the energies' moved an energy of adsorption by up to 0.02 eV (1.2%), a wider cell (where the site was the same) by 0.01 eV (1.1%), and more held layers by 0.04 eV (2.9%), where the percentages are of those energies' mean size.", "method": "Plane-wave PAW DFT in our DFT code. rev-vdW-DF2 made the structures and vibrations, from starts that learned potentials proposed, and r²SCAN+rVV10, optB88-vdW and RPBE are single points on those structures. optB88-vdW is close kin to rev-vdW-DF2, so their agreement shows little, and RPBE has no dispersion, so it binds large fragments too weakly. A star marks what is adsorbed. Each fragment is alone in its cell on a clean face, where a film that grows is crowded and rough. Energies are electronic, with no zero-point energy unless they say so. The slab is Al56Ni56, with its lowest 56 atoms held, in a cell of 1.64 nm² by 25 Å, with a dipole correction. Its k-mesh is 2×2 shifted for structures and 3×3 for energies, which are extrapolated from a Gaussian smearing of 0.2 eV. Each energy had a search for lower electronic states. rev-vdW-DF2's also tested for a magnet, and the other methods have spin only where it found one. Wavenumbers are with the slab held still, so by the reduced mass the stretch of a bond to one of its atoms is too low, by up to about half where that atom is much the lighter. Reactants and products are each at their lowest found, and apart, from runs that aren't among those timed here. Atoms count as bonded within 1.22 times the sum of their covalent radii plus 0.1 Å, and hollows of different stacking aren't told apart.", "search": "The learned potential PET-MAD began 32 scans, and refined the lowest, which it also tried at 24 other places. Another learned potential climbed from 32 copies of the lowest tops. DFT tried 2 of the lowest paths, and a lower one may exist. Moves between sites and conformers are taken to be faster than the step. One calculator jumped between all these structures, which is the likely cause of any warning on its trajectory's energy.", "known_errors": ["Against 15 barriers of small molecules on Ru, Rh, Ir and NiAl, derived from measurements (three are those of functionals that match molecular beams, one of them RPBE), the mean absolute error was 0.41 eV (46% of the mean size) in rev-vdW-DF2, 0.50 (55%) in r²SCAN+rVV10, 0.35 (39%) in optB88-vdW and 0.16 (18%) in RPBE. On average rev-vdW-DF2 put the 7 from the gas 0.56 eV (77%) too low, the 5 splittings on the surface 0.29 eV (31%) too low and the 3 recombinations 0.28 eV (22%) too high. In rev-vdW-DF2, 29 differences between them of over 0.2 eV (0.87 on average) were 58% off, and 86% had the right sign. So rev-vdW-DF2 missed our pass mark (0.2 eV and 25%, with differences under 50% off and 85% right in sign). RPBE met it. Trends between faces are barely tested. No measured case had a halogen, a precursor or a large ligand, or was on Mo or a silicide.", "In all 26 whole reactions that were checked against tabulated enthalpies (of metal halides, carbonyls and RuO₄), all four methods put the way from the gaseous precursor to the film too far uphill, by a mean 1.6 to 1.9 eV a molecule (47% to 57% of the mean size). Their spread doesn't show this error, and how it's shared among the steps is unknown.", "A random 162 steps were searched again on PET-MAD alone, about three times as hard and from another seed. In rev-vdW-DF2 its top was over 0.1 eV lower (about 14% of a typical barrier) in 24, and that much higher in 11. Only 10 of the lower ones were converged saddles that lead to the products, and those were at most 0.5 eV lower.", "As a test of the program alone, VASP made r²SCAN+rVV10 single points on the same structures for 1099 steps of smaller fragments without spin. Its barriers differed from our DFT code's by a mean 0.004 eV (0.6% of their mean size), and by at most 0.03."], "outcome": "The top is a saddle that was converged on DFT's forces, with a negative curvature along its mode. DFT relaxations from its two sides gave the structures before and after it. Those could stop at 0.05 eV/Å, so either may be a shelf and no true minimum. It's the highest point of a path of several stages, not all of which DFT followed.", "top_above_the_reactants_eV": {"rev-vdW-DF2": 0.88, "r²SCAN+rVV10": 0.9, "optB88-vdW": 0.92, "RPBE": 0.86, "range": "0.06 eV, 7% of their mean size (0.04 eV without RPBE)"}, "reaction_energy_eV": {"rev-vdW-DF2": 0.46, "r²SCAN+rVV10": 0.43, "optB88-vdW": 0.53, "RPBE": 0.32, "range": "0.21 eV, 48% of their mean size (0.10 eV without RPBE)", "signs": "agree"}, "rates": {"about": "By transition-state theory, at kT/h over the highest in free energy of the top and the two sides, with no tunnelling, diffusion or count of equivalent paths. Where two fragments meet, a constant is per site, and is to be multiplied by both coverages. The adsorbate's atoms vibrate harmonically on a rigid slab, with imaginary modes and those under 50 cm⁻¹ raised to that, which understates the entropy of what is loosely bound.", "°C": [200, 300, 400], "forward": {"rev-vdW-DF2_zero_point_change_to_the_top_eV": -0.03, "rev-vdW-DF2_prefactor_over_the_top_at_300_°C_per_s": "1.0e+13", "log10_rate_constant_per_s": {"rev-vdW-DF2": [3.9, 5.6, 6.7], "r²SCAN+rVV10": [3.7, 5.4, 6.5], "optB88-vdW": [3.5, 5.2, 6.4], "RPBE": [4.1, 5.7, 6.8], "range": [0.6, 0.5, 0.4], "range_without_RPBE": [0.4, 0.4, 0.3]}}, "backward": {"rev-vdW-DF2_zero_point_change_to_the_top_eV": -0.01, "rev-vdW-DF2_prefactor_over_the_top_at_300_°C_per_s": "1.8e+12", "log10_rate_constant_per_s": {"rev-vdW-DF2": [7.9, 8.7, 9.2], "r²SCAN+rVV10": [7.3, 8.1, 8.8], "optB88-vdW": [8.2, 8.9, 9.4], "RPBE": [6.5, 7.5, 8.2], "range": [1.7, 1.4, 1.2], "range_without_RPBE": [0.9, 0.8, 0.6]}}}, "in_rev-vdW-DF2": {"apart": {"Al(CH3CH(CH2)CH3)(iPr-amd)*": "Al to 1 Al and 1 Ni; N to 1 Al", "Al(CH3CH(CH2)CH3)*": "Al to 2 Al and 2 Ni", "iPr-amd*": "N to 1 Al (×2)"}, "along_the_path": {"before": {"eV_against_the_top_on_the_structures_mesh": -0.55, "parting_Al1–N20_Å": 2.09, "bonded": "Al to 2 Al and 2 Ni; N to 1 Al (×2)"}, "top": {"eV_against_the_top_on_the_structures_mesh": 0.0, "parting_Al1–N20_Å": 3.67, "bonded": "Al to 2 Al and 1 Ni; N to 1 Al (×2)"}, "after": {"eV_against_the_top_on_the_structures_mesh": -0.34, "parting_Al1–N20_Å": 4.3, "bonded": "Al to 2 Al and 2 Ni; N to 1 Al (×2)"}}, "at_the_top": {"bonds_to_the_slab_Å": {"Al1–Ni(s)": [2.21], "Al1–Al(s)": [2.81, 2.91], "N20–Al(s)": [1.99], "N31–Al(s)": [1.99]}, "own_bonds_Å": {"Al1–C2": 1.97, "C2–C5": 1.54, "C5–C7": 1.53, "C5–C11": 1.53, "C15–C19": 1.51, "C19–N20": 1.34, "N20–C21": 1.49, "C21–C23": 1.53, "C21–C27": 1.53, "C19–N31": 1.34, "N31–C32": 1.49, "C32–C34": 1.53, "C32–C38": 1.53}, "bader_charge_e": -0.14, "bader_charges_e": {"Al1": 1.51, "C2": -0.69, "C5": 0.09, "C7": 0.03, "C11": 0.01, "C15": 0.02, "C19": 1.01, "N20": -1.34, "C21": 0.31, "C23": 0.02, "C27": 0.01, "N31": -1.33, "C32": 0.31, "C34": 0.02, "C38": 0.01}, "work_function_eV": {"clean": 4.87, "with_it": 3.81}, "d_band_centre_of_the_bonded_atoms_when_clean_eV": -1.54, "largest_move_of_a_slab_atom_Å": 0.23, "wavenumbers_cm-1": "7 18 38 50 55 62 70 78 94 118 120 130 142 148 152 158 171 186 205 209 226 232 244 246 259 274 314 323 363 377 381 409 416 419 431 481 569 574 633 648 708 767 794 797 865 895 897 901 913 926 928 929 936 984 987 1007 1027 1039 1108 1115 1116 1119 1138 1148 1149 1168 1182 1273 1280 1307 1309 1312 1331 1340 1344 1348 1352 1364 1365 1366 1381 1406 1418 1421 1426 1429 1431 1436 1439 1440 1443 1445 1449 1453 1453 1459 1480 2631 2648 2886 2903 2906 2926 2927 2928 2936 2936 2948 2966 2966 2988 2988 2992 2994 2996 2997 3002 3002 3005 3015 3019 3067 3103", "structure_Å": "Al1 0.00 0.00 1.89; C2 0.21 -0.26 3.83; H3 -0.58 0.30 4.38; H4 0.01 -1.33 4.02; C5 1.60 0.13 4.36; H6 2.36 -0.42 3.78; C7 1.75 -0.27 5.84; H8 1.59 -1.34 5.98; H9 2.76 -0.02 6.22; H10 1.02 0.27 6.46; C11 1.87 1.63 4.18; H12 1.83 1.92 3.11; H13 1.12 2.23 4.72; H14 2.87 1.91 4.55; C15 -4.16 0.53 4.29; H16 -4.04 -0.46 4.75; H17 -3.44 1.21 4.75; H18 -5.18 0.88 4.52; C19 -3.99 0.45 2.79; N20 -3.36 1.44 2.12; C21 -3.14 2.78 2.71; H22 -2.95 3.41 1.80; C23 -1.86 2.92 3.53; H24 -1.68 3.99 3.76; H25 -1.88 2.37 4.48; H26 -0.99 2.57 2.95; C27 -4.35 3.43 3.38; H28 -4.49 3.13 4.43; H29 -5.27 3.19 2.83; H30 -4.23 4.52 3.36; N31 -4.50 -0.58 2.10; C32 -4.86 -1.87 2.74; H33 -5.11 -2.51 1.85; C34 -6.14 -1.85 3.57; H35 -6.50 -2.88 3.70; H36 -6.01 -1.40 4.56; H37 -6.93 -1.28 3.04; C38 -3.69 -2.60 3.40; H39 -3.40 -2.19 4.38; H40 -2.81 -2.57 2.74; H41 -3.96 -3.65 3.55; Al(s) -0.39 -2.15 -0.04; Al(s) 1.98 -0.47 -0.05; Ni(s) -0.48 0.43 -0.22; Al(s) -2.80 1.27 0.22; Al(s) -5.09 -0.45 0.21"}}, "notes": ["Whatever has over nine atoms other than H is in a wider cell than the rest. Each energy is taken against its own cell's clean slab."], "doubts": ["Some of these results are doubtful; see the notes after them."], "notes_on_the_results": {"doubts": ["On a rigid slab the saddle has no imaginary mode, so its lowest one is left out of the rates."]}, "run_times": ["a search for a fragment's poses with the learned potential PET-MAD (153 atoms): 1,575 s on 16 vCPUs (AMD EPYC).", "a search for a step's saddles with the learned potential PET-MAD (153 atoms): 3,491 s on 16 vCPUs (Intel Xeon).", "rev-vdW-DF2 search for a saddle and its ends in our DFT code, with the learned potential PET-MAD choosing the steps, 2 runs (153 atoms): 933 to 1,024 s each on 16 vCPUs (AMD EPYC).", "rev-vdW-DF2 relaxation of a slab in our DFT code (112 atoms): 39 s on 16 vCPUs (AMD EPYC).", "rev-vdW-DF2 single point on a slab in our DFT code, with a search for lower electronic states, 3 runs (112 to 153 atoms): 30 to 582 s each on 16 vCPUs (AMD EPYC, Intel Xeon).", "r²SCAN+rVV10 single point on a slab in our DFT code, with a search for lower electronic states, 2 runs (112 to 153 atoms): 181 to 300 s each on 16 vCPUs (AMD EPYC).", "optB88-vdW single point on a slab in our DFT code, with a search for lower electronic states, 2 runs (112 to 153 atoms): 49 to 138 s each on 16 vCPUs (AMD EPYC, Intel Xeon).", "RPBE single point on a slab in our DFT code, with a search for lower electronic states, 2 runs (112 to 153 atoms): 39 to 251 s each on 16 vCPUs (AMD EPYC, Intel Xeon).", "searches for saddles and their ends with a learned potential, and not DFT (153 atoms): 22 s on one shared H100.", "rev-vdW-DF2 force constants of an adsorbate by finite differences in our DFT code, 7 runs (153 atoms): 985 to 2,119 s each on 16 vCPUs (AMD EPYC, Intel Xeon)."]}